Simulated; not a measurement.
{"formula": "PrSF", "space_group": "P4/nmm", "property": "refractive index and optical absorption", "method": {"name": "r²SCAN by independent particles, moved to HSE06's gap, without excitons, local fields, phonons or spin–orbit coupling", "program": "our DFT code"}, "notes": ["The 4f electrons of Pr are held in the core, so every transition from or to them is missing, and the real crystal can absorb light below these onsets.", "The onsets share the error of HSE06's gap. In our tests on six semiconductors with 4f electrons in the core, HSE06's gap was narrower than the measured one, mostly an edge of absorption, by 0.35 eV on average and by up to 0.6.", "The remaining notes are on the crystal's structure and ground state.", "Pr is calculated as trivalent, with its 4f electrons held in the core, so their moment and levels are left out. Its PAW file is pslibrary's, regenerated with an added f projector that was set by agreement with VASP.", "The gap in r²SCAN is typically 20 to 30% too narrow, by our tests."], "values": {"refractive_index_at_long_wavelengths": 2.3, "electronic_permittivity": 5.29, "refractive_index_at_589_nm": 2.41, "refractive_index_at_589_nm_by_polarisation": {"across c": 2.48, "along c": 2.26}, "birefringence_at_long_wavelengths": 0.163, "birefringence_at_589_nm": 0.216, "abbe_number": null, "onset_of_direct_absorption_at_1_per_μm_eV": 2.66, "onset_above_band_gap_eV": 0.49, "onset_of_direct_absorption_at_10_per_μm_eV": 4.53, "direct_absorption_at_589_nm_per_μm": 0, "efficiency_of_an_ideal_solar_cell_0.5_μm_thick_by_direct_absorption_percent": 9.3}, "measured": ["Measured: refractive index 2.1 (tetragonal, PbFCl type, least principal value, immersion).", "Measured: refractive index 2.1 (at 589 nm, middle principal value)."], "structure": {"origin_choice": 2, "cell": {"a": 3.988, "c": 6.969}, "sites": [["Pr", "2c", 0.25, 0.25, 0.2285], ["S", "2c", 0.25, 0.25, 0.6495], ["F", "2a", 0.75, 0.25, 0]], "relaxed_in": "r²SCAN", "starting_structure": "a measured one from the Crystallography Open Database"}, "ground_state": {"method": "r²SCAN", "program": "our DFT code", "energy_above_hull_meV_per_atom": 0, "magnetic_order_without_4f_moments": "none"}, "notes_on_the_results": {"notes": ["Every transition is moved up by 0.49 eV, which makes the least direct gap 2.17 eV, as in HSE06. That is also its band gap.", "The transition across r²SCAN's least direct gap, at Γ, is forbidden or nearly so: its Kane energy 2|p|²/m is under 0.01 eV. The first transition at that point whose mean Kane energy is 1 eV or more lies 1.41 eV higher.", "Direct absorption that is under 1 per μm, but can still matter in a thick piece, begins at the least direct gap of 2.17 eV.", "Some polarisation reaches 1 per μm at 2.58 eV, and at 3.86 eV all of them do, a spread of 1.28 eV. By axis, it is first reached at 2.58 eV across c and 3.86 eV along c.", "Up to 9 eV, the mean ε₂, smoothed, has a peak of 12 at 6.7 eV.", "The mean index rises by 0.1005 from 656 to 486 nm, for an Abbe number of 14.0, which doesn't count, since the crystal absorbs at or near those wavelengths.", "Sunlight (AM1.5G) offers 11.1 mA/cm² above the band gap of 2.17 eV, of which a film 500 nm thick on a mirror, with no reflection at its front, absorbs 5.4. With only the radiative loss of a perfect absorber with that gap, a film's efficiency would be 9.3%."], "on_the_method": {"known_error": "We have no test with 4f electrons held in the core, and in our tests on 54 other crystals with direct gaps over 1.2 eV, it missed the refractive index measured below the gap by 3% on average."}}, "run_times": {"this_property": ["Our DFT code, HSE06 single point with band energies (6 atoms, 108 k-points, bands at 2 k-points): 26 s on 16 vCPUs (AMD EPYC).", "Our DFT code, r²SCAN single point with independent-particle optics, 2 runs (6 atoms, 150 k-points): 7 s (1 k-point for the optics, 21 empty bands) and 49 s (33 empty bands) on 4 vCPUs (AMD EPYC).", "Together these used 11 vCPU-minutes."]}}